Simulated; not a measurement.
{"formula": "Bi3Mn2Sb3O14", "space_group": "R-3m", "property": "surface energy and band edges", "of": {"face": "(1 0 -1 1)", "terminations": ["2 O, with O at 0.22 Å beneath it as cut", "3 O, with BiMnSb2 at 0.53 Å beneath it as cut"]}, "method": {"name": "r²SCAN+U (U = 1.7 eV on Mn) on a slab", "program": "dft"}, "notes": ["The cut breaks 6.4 Bi–O (2.36 to 2.51 Å), 4.2 Sb–O (2.00 Å) and 2.1 Mn–O (2.17 Å) bonds per nm², besides 2.1 Mn–O (2.61 Å) contacts, for the two new faces together.", "The slab's two sides differ, so its energy and stress are their means, and any pair of numbers is in the order of the terminations.", "With a U, the d or f electrons at a face may have several states, and no other was sought.", "The slab is bare and stoichiometric. A learned potential (PET-OMat) chose its cut.", "The values leave out spin–orbit coupling.", "The remaining notes are on the crystal's structure and ground state.", "In our tests on oxides of divalent Mn or Ni, the gap in r²SCAN with a U was mostly too narrow, by up to 1.8 eV.", "With spin–orbit coupling a gap in r²SCAN+U is usually too narrow, so it needn't be nearer the real one than the gap without.", "r²SCAN+U can choose the wrong magnetic order, or give one to a crystal that really has none."], "caution": "Some of these results are doubtful; see the notes after them.", "values": {"mean_surface_energy_J_per_m2": null, "ionisation_energy_eV": null, "electron_affinity_eV": null}, "structure": {"cell": {"a": 7.469, "c": 17.813}, "sites": [["Bi", "9d", 0.5, 0, 0.5], ["Mn", "3a", 0, 0, 0], ["Mn", "3b", 0, 0, 0.5], ["Sb", "9e", 0.5, 0, 0], ["O", "6c", 0, 0, 0.1132], ["O", "18h", 0.1329, 0.8671, 0.6841], ["O", "18h", 0.148, 0.852, 0.4422]], "relaxed_in": "r²SCAN+U (U = 1.7 eV on Mn)", "starting_structure": "a calculated one from the Materials Project", "slab": {"atoms": 66, "thickness_A": 18.2, "surface_cell": {"a": 7.34, "b": 7.34, "gamma": 118.8}}}, "ground_state": {"method": "r²SCAN+U", "program": "dft", "energy_above_hull_meV_per_atom": 0, "magnetic_order": "ferrimagnetic"}, "notes_on_the_results": {"notes": ["As cut, the slab has an electric field inside, from a polar cut or from charge that passes between its sides, and it wasn't relaxed. Another termination of this face needn't have one. Such a field tilts a slab's levels, and makes its energy depend on its thickness. So its figures are unreliable, and none is given as a value."], "on_the_method": {"known_error": "None applies, since it gives no value."}}, "run_times": {"this_property": ["The learned potential PET-OMat, first guess at the structure, which DFT may not use (22 atoms): 8 s on 4 vCPUs (AMD EPYC).", "The learned potential PET-OMat, screening and relaxations of candidate slabs, 5 runs: from 3.9 min (at most 200 atoms, 4 faces) to 7.6 min (at most 96 atoms, 8 faces) on 16 vCPUs, summing to 27 min.", "r²SCAN+U single point, 24 runs (spin-polarised): from 23 s (44 atoms, 9 k-points, cell with vacuum) to 22 min (132 atoms, 40 k-points, cell with vacuum) on 16 vCPUs, summing to 93 min.", "r²SCAN+U single point, 4 runs (22 atoms, spin-polarised): from 43 s (36 k-points) to 62 s (42 k-points) on 4 vCPUs (Intel Xeon), summing to 3.3 min.", "r²SCAN+U relaxation in a fixed cell, 7 runs (spin-polarised, cell with vacuum): from 50 s (44 atoms, 9 k-points, 8 steps) to 19 min (132 atoms, 15 k-points, 5 steps) on 16 vCPUs, summing to 48 min.", "r²SCAN+U single point with band energies, 3 runs (spin-polarised, cell with vacuum): from 93 s (66 atoms, 16 k-points, bands at 16 k-points) to 33 min (132 atoms, 40 k-points, bands at 14 k-points) on 16 vCPUs, summing to 38 min.", "r²SCAN+U single point with band energies (22 atoms, 3×3×3 k-mesh, bands at 1 k-point, spin-polarised): 26 s on 4 vCPUs (Intel Xeon).", "HSE06 single point with band energies (22 atoms, 3×3×3 k-mesh, bands at 1 k-point, spin-polarised): 28 s on 16 vCPUs (AMD EPYC).", "HSE06 single point, 3 runs (spin-polarised, cell with vacuum): from 2.9 min (44 atoms, 9 k-points) to 30 min (88 atoms, 6 k-points) on 16 vCPUs, summing to 37 min.", "Together these used 65 vCPU-hours.", "These runs were for 6 cuts of its faces together."]}}